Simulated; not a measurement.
{"formula": "CsPdS", "space_group": "C2/m", "property": "optical response and colour of a metal", "method": {"name": "r²SCAN+rVV10", "program": "dft", "known_error": "In our tests on 21 metals, its reflectance near 633 nm missed the measured one by 4 percentage points in the median, but by 19 to 28 in copper, TiN and AuAl₂, and in an earlier test by 38 in VN."}, "notes": ["The spectrum is that of independent particles, without local fields or spin–orbit coupling. The free electrons' damping isn't calculated, but taken as 0.1 eV. The transitions between bands are smeared by 0.1 eV, and their lifetimes, which would smooth peaks and dips, are left out.", "A reflectance is a flat surface's at normal incidence, and the colour is that of its mirror reflection in daylight. They and ε are means over polarisations. The film is free-standing and has that mean ε, and the sunlight is AM1.5G. The sphere is far smaller than the wavelength, and a value for a range is a mean over photon energy. The dip is the lowest clear local minimum from 390 to 750 nm, and its place is only rough.", "The lowest plasmon is taken as the first energy at which ε₁ rises through zero with an ε₂ under 2, or under 5 if that zero is sharp. The strongest peak of energy loss can lie far higher."], "caution": "Some of these results are doubtful; see the notes after them.", "structure": {"cell": {"a": 12.954, "b": 4.254, "c": 6.56, "beta": 106.45}, "sites": [["Cs", "4i", 0.0972, 0, 0.3068], ["Pd", "4i", 0.2035, 0, 0.8874], ["S", "4i", 0.361, 0, 0.2153]], "relaxed_in": "r²SCAN+rVV10", "starting_structure": "a calculated one from the Alexandria database"}, "values": {"unscreened_plasma_energy_of_free_electrons_eV": 2.98, "least_unscreened_plasma_energy_over_polarisations_eV": 0.17, "polarisation_of_plasmon_and_onset": "in the direction in which the crystal conducts best", "lowest_plasmon_eV": 2.24, "interband_onset_eV": null, "width_of_clear_window_above_plasmon_eV": 0.66, "reflectance_percent": {"450 nm": 14, "550 nm": 19, "633 nm": 34, "650 nm": 36}, "permittivity_at_633_nm": {"ε1": 3.6, "ε2": 0.47}, "dip_in_reflectance": {"wavelength_nm": 480, "reflectance_percent": 13}, "interband_ε2": {"0.5 eV": 0.11, "0.75 eV": 0.06, "1 eV": 1.3, "1.25 eV": 1.0, "1.5 eV": 0.5, "2 eV": 0.41, "3 eV": 1.7, "5 eV": 5.1}, "colour_CIELAB": {"L*": 54, "a*": 19, "b*": 15, "C*": 24}, "sunlight_absorbed_by_an_opaque_piece_percent": 69, "daylight_through_a_10_nm_film_percent": 84, "width_of_hyperbolic_range_eV": 1.8, "absorption_of_a_small_sphere_in_water_um2_per_um3": {"400 to 700 nm": 12, "700 to 1350 nm": 7.7}, "mean_interband_ε2_from_800_to_2500_nm": 0.64}, "ground_state": {"method": "r²SCAN+rVV10", "program": "dft", "energy_above_hull_meV_per_atom": 58, "magnetic_order": "none"}, "notes_on_the_results": {"notes": ["The free electrons' plasma energy is 2.98 eV (5.1 along b, 1.0 at 52° from c and 0.2 at 35° from a). The plasmon is given for light polarised in the direction in which the crystal conducts best. With the transitions between bands, the lowest plasmon lies at 2.24 eV, where that polarisation's ε₁ rises through zero and ε₂, with the free electrons' part, is 0.84.", "Up to 8 eV, the mean ε₂ of the transitions between bands has local peaks of 1.4 at 1.1 eV, 1.7 at 2.3 eV, 4.8 at 3.8 eV and 5.1 at 5.0 eV. For light polarised in the direction in which the crystal conducts best, the ε₂ of the transitions between bands is already over 1 at 0.3 eV, the lowest energy that is looked at, so no onset is given. But it falls under 1 higher up. Counting only energies below 5 eV, it stays there longest from 1.62 eV, and that stretch ends at 2.91 eV. It stays under 1 from the plasmon up to 2.91 eV, which is a clear window of 0.66 eV.", "At 633 nm, by axis, ε is −2.0 + 0.98i along b, 5.0 + 0.10i at 32° from a and 8.0 + 0.32i at 48° from c. Depending on the polarisation, the reflectance runs from 15 to 66%, a contrast of 51 points.", "Between 0.5 and 5 eV, a small sphere of it in water absorbs with its most prominent peak at 1.81 eV, where its cross-section for each volume is 56 μm² per μm³ and ε is −3.4 + 1.1i for the polarisation that absorbs most. The sphere's plasmon needs ε₁ near −3.5 and a small ε₂.", "From 0.3 eV, the lowest energy that is looked at, to 2.10 eV the crystal is hyperbolic: ε₁ is negative for one polarisation and positive for another, and in both larger in size than ε₂. The loss matters least at 0.75 eV, where ε is −39 + 6.1i along b and 4.6 + 0.01i at 32° from a. Its upper end is set by the negative ε₁, and just beyond it ε is −0.86 + 0.88i along b.", "Its free electrons move almost only along one direction. Such a metal often opens a gap by a Peierls distortion, which needs a larger cell or less symmetry than the relaxation allows.", "The remaining notes are on the crystal's structure and ground state.", "The crystal's relaxation began in space group P-1 with 6 atoms in the primitive cell, and ended within 0.03 Å of the higher symmetry of space group C2/m."]}, "run_times": {"this_property": ["r²SCAN+rVV10 single point with independent-particle optics (6 atoms, 360 k-points, 90-point k-mesh for the optics, 92 bands, k·p interpolation between the k-points): 56 s on 16 vCPUs (Intel Xeon)."]}}